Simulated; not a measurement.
{"formula": "AgCr3O8", "space_group": "C2/m", "property": "electronic permittivity and Born charges", "method": {"name": "HSE06 perturbation theory, with the ions held, on the structure from r²SCAN+U (U = 1 eV on Cr), in its magnetic order and averaged over that order's domains", "program": "dft", "known_error": "In our tests of HSE06 on 15 magnetic insulators, beside four in which it gave no value or didn't finish, the electronic permittivity was typically 6% from the measured one, and no crystal's mean error was much over 10%, except in two compounds of Eu, whose values were 20 and 51% too high."}, "notes": ["The indices and the reflectance, at normal incidence, hold well below the gap and above the vibrations, and the polarisability is by Clausius and Mossotti's relation. A single permittivity is a mean over directions, and the single index and the reflectance follow from the mean electronic permittivity. The principal indices are listed lowest first, and the birefringence is their spread.", "Tensors have x along a and y in the plane of a and b, and a Born tensor is that of the atom at its site's listed position, with a row for each direction of the field. An element's sites are numbered in the structure's order.", "The structure's stability wasn't tested in HSE06.", "The remaining notes are on the crystal's structure and ground state.", "In our tests on oxides, the gap in r²SCAN with a U missed measured ones by 0.5 eV on average, and was about as often too wide as too narrow.", "r²SCAN+U can choose the wrong magnetic order, or give one to a crystal that really has none."], "caution": "Some of these results are doubtful; see the notes after them.", "structure": {"cell": {"a": 8.457, "b": 5.49, "c": 6.89, "beta": 92.21}, "sites": [["Ag", "2a", 0, 0, 0], ["Cr", "2c", 0, 0, 0.5], ["Cr", "4i", 0.3524, 0, 0.2784], ["O", "4i", 0.2248, 0, 0.4511], ["O", "4i", 0.261, 0, 0.0707], ["O", "8j", 0.0348, 0.2481, 0.7036]], "relaxed_in": "r²SCAN+U (U = 1 eV on Cr)", "starting_structure": "a calculated one from the Materials Project"}, "values": {"electronic_permittivity": 4.78, "refractive_index": 2.19, "principal_refractive_indices": [2.048, 2.24, 2.268], "birefringence": 0.22, "reflectance_below_the_gap": 0.139, "electronic_polarisability_Å3_per_formula_unit": 21.3, "electronic_permittivity_tensor": [[4.96, 0, 0.37], [0, 5.02, 0], [0.37, 0, 4.37]], "born_charges_e": [{"site": "Ag", "mean": 1.22, "tensor": [[0.93, 0, -0.51], [0, 1.36, 0], [-0.15, 0, 1.35]]}, {"site": "Cr1", "mean": 4.23, "tensor": [[4.02, 0, 1.79], [0, 5.17, 0], [-1.03, 0, 3.49]]}, {"site": "Cr2", "mean": 3.99, "tensor": [[3.95, 0, 0.17], [0, 4.68, 0], [0, 0, 3.33]]}, {"site": "O1", "mean": -1.6, "tensor": [[-2.5, 0, 1.24], [0, -0.52, 0], [1.79, 0, -1.77]]}, {"site": "O2", "mean": -1.01, "tensor": [[-0.79, 0, -0.88], [0, -0.35, 0], [-0.77, 0, -1.9]]}, {"site": "O3", "mean": -2.05, "tensor": [[-1.57, -1.82, -0.58], [-1.63, -3.54, -0.79], [-0.21, -0.69, -1.04]]}]}, "ground_state": {"method": "r²SCAN+U", "program": "dft", "energy_above_hull_meV_per_atom": 0, "magnetic_order": "antiferromagnetic"}, "notes_on_the_results": {"notes": ["Where the gap without exact exchange is narrow or closed, as it is here, HSE06's electronic permittivity can be far off."]}, "run_times": {"this_property": ["HSE06 single point (24 atoms, 36 k-points, spin-polarised): 3.2 min on 16 vCPUs (Intel Xeon).", "HSE06 DFPT permittivity and Born charges with their ground state (24 atoms, 36 k-points, further k-points of its own for the field's response, spin-polarised): 24 min on 32 vCPUs (Intel Xeon).", "Together these used 14 vCPU-hours."]}}